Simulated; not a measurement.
{"property": "adsorption energy", "adsorbate": "CF", "adsorbate_name": "carbon monofluoride", "adsorbate_formula": "CF", "surface": "α-cristobalite SiO₂(101) with 4.9 single silanols per nm²", "series": ["Adsorption of CFx on α-cristobalite SiO₂(101) with 4.9 single silanols per nm², changing the number of F", "Adsorption of CF on hydroxylated crystalline oxides, changing the oxide", "Adsorption of CF on hydroxylated SiO₂, changing its form and face", "Adsorption of CF on the metals, nitrides and oxides that meet in selective deposition, changing the surface"], "definition": "The energy of the slab with one adsorbate, less those of the relaxed clean slab and the free adsorbate, so that a negative one means binding. It has no zero-point, thermal or spin–orbit term.", "method": "Plane-wave PAW DFT, with a dipole correction and Gaussian smearing of 0.01 eV, extrapolated to none. r²SCAN+rVV10 relaxed the slabs at a cutoff of 570 eV with the Γ point. rev-vdW-DF2, RPBE-D3, HSE06-D3 and ωB97M-V are self-consistent single points on those structures, at 510 eV (570 for ωB97M-V). D3 is the dftd3 library's, with zero damping for RPBE and Becke–Johnson damping for HSE06. The free adsorbate is in a box, at Γ. The DFT code's cutoffs are the middle of a smooth edge, and its single points have its search for lower electronic states. Its runs with the adsorbate are spin-polarised, with the total moment held.", "slab": "The slab was cut from the bulk crystal, with two sheets of tetrahedra. Its lowest layers are held at the bulk's places, and their cut bonds are capped with H. Its top was annealed with the learned potential PET-MAD-S 1.6, and r²SCAN+rVV10 then chose among several forms. Its cell has 64 O, 32 Si and 16 H, and one adsorbate on one side, which is 0.61 per nm².", "search": "The learned potential PET-MAD with D3 proposed poses from 80 starts and 24 further moves, and a second search proposed other sites for a product. DFT took a few steps in 13 trials, and went on to relax 8. The search was for the whole molecule, and didn't look for its reactions, whose products may lie much lower. Starts were put in contact, so a barrier may lie between the gas and a structure here.", "known_errors": "Against 14 measured energies of small molecules on hydroxylated silica, r²SCAN+rVV10 failed our check. It missed them by 0.51 eV on average (95% of their mean), mostly binding too strongly, and changes between like cases by 0.30 eV (326%). The other methods' errors in the energies were 83% in rev-vdW-DF2, 78% in RPBE-D3, 101% in HSE06-D3 and 93% in ωB97M-V. All but one of those cases set a powder against the best site of a small patch of glass, which has deep hollows and strained Si. They leave out additions across a Si–O bond, by a rule made after the first results. On quartz, the one crystal, r²SCAN+rVV10's error was 5%. None of those adsorbates had F. In 76 adsorptions of molecules on silicon and, less often, its oxide and nitride, mostly weak ones, the mean differences from our values corrected to CCSD(T) were 8% (0.05 eV) for r²SCAN+rVV10, 10% for rev-vdW-DF2, 12% for ωB97M-V, 15% for RPBE-D3 and 17% for HSE06-D3. In 70 random cases, two searches that were at least as thorough as this one differed by over 0.05 eV in five (by up to 1.2 eV, or about 50%), and in a sixth only one of them found a minimum with the molecule whole. So a lower structure is missed in a few per cent or more. In 25 cases, 1.3 to 2 times the area moved the energy by 0.02 eV on average (1%), and 0.19 at most. In 27 cases on nine crystalline faces, a slab half as thick again moved it by 0.01 eV on average (1%) and 0.08 at most, but on rutile TiO₂(110) the thickness moved it by up to 0.3 eV (12%).", "adsorption_energy_eV": {"r²SCAN+rVV10": -0.42, "rev-vdW-DF2": -0.4, "RPBE-D3": -0.3, "HSE06-D3": -0.33, "ωB97M-V": -0.13}, "agreement": "The 5 functionals agree on the sign. They span 0.29 eV, or 69% of r²SCAN+rVV10's value.", "lower_product_from_another_start": {"about": "So in r²SCAN+rVV10 the whole adsorbate is at best metastable. The barrier to this wasn't calculated and may be high, and other products may lie lower.", "binding": "It has become CHFO (with OH from the slab, bonded to the surface's Si). Within the slab 1 Si–O bond opened.", "energy_from_the_same_zero_eV": {"r²SCAN+rVV10": -2.1, "rev-vdW-DF2": -2.07, "RPBE-D3": -1.89, "HSE06-D3": -2.12, "ωB97M-V": -1.75}}, "in_r²SCAN+rVV10": {"geometry": {"about": "A bond here is a distance within 0.4 Å of the sum of two covalent radii, or 0.3 Å with H, and a partial one within about 0.7 Å.", "binding": "Its C is near enough to the surface's O for a long or partial bond.", "bonds_to_the_surface": {"adsorbate C to surface O (which had bonds to 1 H and 1 Si)": {"ang": [2.02], "bond_index_ICOBI": [0.36]}}, "height_of_its_lowest_C_over_the_outermost_O_ang": 1.33, "its_most_changed_bonds_free_and_adsorbed_ang": {"C–F": [[1.275, 1.292]]}, "largest_move_in_the_slab_but_for_H_ang": {"O": 0.29}, "shortest_distance_to_its_periodic_images_ang": 11.74}, "parts_of_the_energy_eV": {"straining_the_slab": 0.18, "straining_the_adsorbate": 0.01, "joining_the_two_in_those_shapes": -0.61}, "rVV10's_term_within_the_whole_eV": -0.09, "bader_charges_e": {"net_on_the_adsorbate's_atoms": -0.06, "at_its_closest_bonds_before_and_after": {"adsorbate C": [0.68, 0.63], "surface O (which had bonds to 1 H and 1 Si)": [-1.45, -1.37]}}, "dipole_of_the_free_adsorbate_debye": 0.84, "shift_of_the_vacuum_level_on_adsorption_eV": 0.12, "moments_muB": {"free_adsorbate": 1.0, "clean_slab": 0.0, "slab_with_the_adsorbate": 1.0, "of_which_on_the_adsorbate_by_hirshfeld": 0.88}, "vibrations": {"about": "Harmonic and unscaled. The slab is fixed. Modes against the surface are rough, and those under 100 cm⁻¹ aren't listed.", "free_per_cm": [1294], "adsorbed_per_cm": [1234, 370, 247, 130], "change_of_zero_point_energy_on_adsorption_eV": 0.05}, "other_relaxed_structures": [{"binding": "Its C is bonded to 1 O of the surface.", "closest_bonds": ["adsorbate C to surface O (which had bonds to 1 H and 1 Si), 1.80 Å"], "energy_from_the_same_zero_eV": -0.39}], "structure": {"about": "In Å, from the slab's nearest atom, with z along the outward normal.", "cell_ang": [[12.857, 0.0, 0.0], [-2.052, 12.692, 0.0], [0.0, 0.0, 25.0]], "adsorbate": ["C 1.41 0.29 1.11", "F 1.74 1.48 1.47"], "nearest_atoms_of_the_slab": ["H 0.00 0.00 0.00", "O 2.91 0.00 -0.22", "H 2.94 -0.97 -0.25", "O -0.80 0.03 -0.60", "H -0.84 2.26 -0.19", "Si 3.05 0.79 -1.67", "O 1.68 1.60 -1.95", "O -1.04 3.20 -0.23", "O 4.28 1.83 -1.57", "Si -0.84 -0.77 -2.01"]}}, "orbital_levels_from_the_vacuum_eV": {"about": "A thin slab's edges differ from a thick crystal's, and may be those of either face. An empty level within 1.2 eV of the vacuum is left out.", "r²SCAN+rVV10": {"clean_slab_over_the_whole_zone": {"highest_filled": -8.31, "lowest_empty": -1.59}, "free_adsorbate": {"highest_filled": -5.08, "lowest_empty": -3.77}, "with_the_adsorbate_on_the_mesh": {"highest_filled": -5.25, "lowest_empty": -2.61, "shares_of_those_on_the_adsorbate": [0.84, 0.79]}}, "HSE06": {"clean_slab_over_the_whole_zone": {"highest_filled": -9.17, "lowest_empty": -1.4}, "free_adsorbate": {"highest_filled": -5.89, "lowest_empty": -3.22}, "with_the_adsorbate_on_the_mesh": {"highest_filled": -6.03, "lowest_empty": -2.12, "shares_of_those_on_the_adsorbate": [0.84, 0.77]}}}, "runs_below": "They are those on the slab with its adsorbate, and any that ran out of memory. The references' had like inputs, and are left out with their warnings. The first steps were stopped after six on purpose, which the DFT code can call a failure.", "run_times": ["search for poses with the learned potential PET-MAD-S 1.6.0 and D3 (114 atoms): 735 s on 16 vCPUs (Intel Xeon).", "r²SCAN+rVV10 first steps from several poses in the DFT code, 4 runs (114 atoms): 253 to 684 s each on 8 vCPUs (AMD EPYC).", "r²SCAN+rVV10 relaxation, 7 runs (114 atoms): 176 to 615 s each on 8 vCPUs (AMD EPYC).", "relaxations with a learned potential, and not DFT (114 atoms): 26 s on one shared H100.", "r²SCAN+rVV10 forces at displaced structures, for vibrations, in the DFT code (114 atoms): 835 s on 8 vCPUs (AMD EPYC).", "r²SCAN+rVV10 single point, 3 runs (114 atoms): 158 to 281 s each on 8 vCPUs (AMD EPYC).", "rev-vdW-DF2 and RPBE single points, 2 runs (114 atoms): 125 to 149 s each on 8 vCPUs (AMD EPYC).", "HSE06 single point, 2 runs (114 atoms): 17 to 21 s each on one H200.", "ωB97M-V single point, 2 runs (114 atoms): 48 to 56 s each on one H200."]}